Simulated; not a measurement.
{"formula": "Hf2RhGa2", "space_group": "P4/mbm", "property": "relaxed structure and formation energy", "method": {"name": "r²SCAN", "program": "dft", "known_error": "On alloys and other crystals with few anions or none in our tests, it missed measured formation enthalpies by 0.05 eV per atom and volumes by 1.5% on average. Its competing phases and elements may have used any of our builds. Put on one zero, their energies agreed within 0.13 meV per atom in nine of ten, but about one magnetic run in fifty ended in another state."}, "notes": ["A learned potential took the relaxation's first steps, and DFT finished it. No distortion of lower symmetry was looked for, except any that an order of spins or orbitals brings, so the crystal may be unstable against one.", "The values with spin–orbit coupling rest on a further run, with no atom moved. All the others leave it out.", "The hull is built from a list of measured and predicted phases of these elements, in the same method. Most of those were relaxed by a learned potential and then loosely by DFT, which in a few left the potential's cell as it was.", "In our tests the cohesive energies of 22 transition metals missed by 0.4 eV per atom on average, and a compound carries its elements' errors in proportion.", "The states at the Fermi level are averaged over about 0.1 eV.", "The formation energy is relative to hcp Hf, fcc Rh and α-Ga.", "Our list of phases has no other structure of this formula, so none was compared."], "caution": "Some of these results are doubtful; see the notes after them.", "values": {"formation_energy_eV_per_atom": -0.734, "energy_above_hull_meV_per_atom": 32, "cohesive_energy_eV_per_atom": 5.5, "band_gap_eV": 0.0, "states_at_fermi_level_per_eV_per_atom": 0.42, "unenhanced_sommerfeld_coefficient_mJ_per_K2_per_mol_of_atoms": 1.0, "density_g_per_cm3": 11.63, "volume_Å3_per_atom": 17.12, "magnetic_order": "none", "formation_energy_with_spin_orbit_eV_per_atom": -0.735, "band_gap_with_spin_orbit_eV": 0.0, "states_at_fermi_level_with_spin_orbit_per_eV_per_atom": 0.43, "dimensions_of_bonding": 3, "is_polar": false, "nearest_neighbours_Å": {"Ga–Ga": 2.48, "Rh–Ga": 2.55, "Hf–Ga": 2.69}, "neighbours": {"Hf": "6 Ga (2 at 2.69 and 4 at 2.84 Å), 4 Rh at 3.14 Å and 5 Hf (1 at 3.18 and 4 at 3.43 Å)", "Rh": "4 Ga at 2.55 Å and 8 Hf at 3.14 Å [cuboctahedron]", "Ga": "1 Ga at 2.48 Å, 2 Rh at 2.55 Å and 6 Hf (2 at 2.69 and 4 at 2.84 Å)"}, "shortest_distances_of_other_pairs_Å": {"Rh–Rh": 4.0}, "lowest_mixture_of_other_formulas": [{"formula": "HfRhGa", "space_group": "P-62m", "share_of_atoms": 0.6, "formation_energy_eV_per_atom": -0.873, "structure_is_from": "the Materials Project"}, {"formula": "HfGa", "space_group": "I4_1/amd", "share_of_atoms": 0.4, "formation_energy_eV_per_atom": -0.604, "structure_is_by_analogy": true}], "energy_above_that_mixture_meV_per_atom": 32}, "structure": {"cell": {"a": 6.545, "c": 3.996}, "sites": [["Hf", "4g", 0.172, 0.672, 0], ["Rh", "2b", 0, 0, 0.5], ["Ga", "4h", 0.366, 0.866, 0.5]], "relaxed_in": "r²SCAN", "before_relaxation": {"source": "a calculated one from the Alexandria database", "space_group": "P4/mbm", "cell": {"a": 6.591, "c": 4.016}, "sites": [["Hf", "4g", 0.1716, 0.6716, 0], ["Rh", "2b", 0, 0, 0.5], ["Ga", "4h", 0.3659, 0.8659, 0.5]]}}, "notes_on_the_results": {"notes": ["In a separate calculation of its elastic constants at 0 K, a strain lowered the structure's energy, so it came out mechanically unstable. These values are for it undistorted.", "The HfGa in the mixture lies 29 meV per atom below a measured form, which is in space group Pbcm (COD 1522450).", "No lower state came from starting with parallel or opposed spins."]}, "run_times": {"relaxation_and_ground_state": ["The learned potential PET-MAD, first guess at the structure, which DFT may not use (10 atoms): 11 s on 4 vCPUs (AMD EPYC).", "r²SCAN single point, 10 runs: from 14 s (10 atoms, 180 k-points, light settings) to 75 s (20 atoms, 96 k-points, spin-polarised, light settings) on 4 vCPUs (Intel Xeon), summing to 5.5 min.", "r²SCAN single point, 2 runs (20 atoms, spin-polarised, light settings): 9 s (90 k-points) and 18 s (96 k-points) on 16 vCPUs.", "r²SCAN relaxation (10 atoms, 216 k-points, 5 steps): 35 s on 4 vCPUs (Intel Xeon).", "r²SCAN single point with band energies (10 atoms, 250 k-points, bands at 148 k-points): 11 s on 16 vCPUs (Intel Xeon).", "r²SCAN single point with density of states (10 atoms, 128 k-points, 1,024-point k-mesh for the density of states): 13 s on 4 vCPUs (AMD EPYC).", "r²SCAN+SOC single point with density of states (10 atoms, 128 k-points, 1,024-point k-mesh for the density of states): 41 s on 16 vCPUs (Intel Xeon).", "Together these used 47 vCPU-minutes."]}}